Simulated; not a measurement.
{"formula": "Cr3Ir", "space_group": "Pm-3n", "property": "relaxed structure and ground state", "method": {"name": "LDA", "program": "dft", "in_general": "The crystal is relaxed with density functional theory in a plane-wave PAW code, using LDA, the local density approximation, with spin. DFT starts from a learned potential's guess (PET-MAD or PET-OMat) where that lies near the starting structure, and from the starting structure too where the guess goes far. A few collinear magnetic orders are tried wherever a moment survives, and the relaxation keeps the starting symmetry unless such an order lowers it. All this is at 0 K, for perfectly ordered crystals, without zero-point energy, spin–orbit coupling, a Hubbard U or long-range dispersion forces.", "caveats": ["Its PAW files were made for PBE, and in tests two programs' LDA formation energies typically differed by 0.01 eV per atom, and by 0.02 in oxides."]}, "values": {"volume_Å3_per_atom": 11.83, "density_g_per_cm3": 12.22, "formation_energy_eV_per_atom": -0.066, "band_gap_eV": 0.0, "magnetic_order": "none"}, "structure": {"cell": {"a": 4.557}, "sites": [["Cr", "6c", 0.25, 0, 0.5], ["Ir", "2a", 0, 0, 0]], "relaxed_in": "LDA", "starting_structure": "a measured one from the Crystallography Open Database", "before_relaxation": {"space_group": "Pm-3n", "cell": {"a": 4.685}, "sites": [["Cr", "6c", 0.25, 0, 0.5], ["Ir", "2a", 0, 0, 0]]}}, "measured": ["Measured at an unlisted temperature: a = 4.685 Å (Flükiger et al., Journal of Physics and Chemistry of Solids 32, 459, 1971; COD 1524369). The relaxed volume is 8.0% smaller."], "notes_on_the_results": {"notes": ["Relaxed Cr₃Ir: space group Pm-3n, 8 atoms in the primitive cell, 11.83 Å³ per atom, 12.22 g/cm³", "Neighbours: Cr has 10 Cr (2 at 2.28 and 8 at 2.79 Å) and 4 Ir at 2.55 Å. Ir has 12 Cr at 2.55 Å [icosahedron]. The shortest Ir–Ir distance is 3.95 Å.", "Formation energy: −0.066 eV per atom, from bcc Cr (space group Im-3m) and fcc Ir (space group Fm-3m).", "Magnetism: no moments. No lower state came from starting with parallel or opposed spins.", "Band gap (LDA): none, so it is a metal. The density of states at the Fermi level, averaged over about 0.1 eV, is 1.47 per eV per atom."]}, "run_times": {"this_calculation": ["LDA single point, 19 runs: from 3 s (8 atoms, 5×5×5 k-mesh, spin-polarised) to 48 s (16 atoms, 250 k-points, spin-polarised, light settings) on 4 vCPUs, summing to 4.2 min.", "LDA single point (16 atoms, 6×6×6 k-mesh, spin-polarised, light settings): 7 s on 16 vCPUs (AMD EPYC).", "LDA relaxation (8 atoms, 500 k-points, 5 steps): 5 s on 4 vCPUs (AMD EPYC).", "LDA relaxation, 2 runs (16 atoms, 180 k-points, spin-polarised, 8 steps): 14 to 22 s each on 16 vCPUs.", "LDA single point with band energies (8 atoms, 500 k-points, bands at 91 k-points): 11 s on 4 vCPUs (AMD EPYC).", "Together these used 29 vCPU-minutes."]}}